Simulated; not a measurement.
{"formula": "Y4AuGaO", "space_group": "Cmcm", "property": "Mössbauer parameters", "of": {"nucleus": "197Au"}, "method": {"name": "r²SCAN", "program": "dft", "known_error": "Those of linear gold(I) were 11 to 38% too small, and those of square-planar gold(III) up to 1.9 mm/s off, most of all where the measured one is near zero."}, "notes": ["Spin–orbit coupling is left out, which can move the gradients at and beside Au. In our tests it moved some heavy elements' by next to nothing, and Bi's in Bi₂Se₃ by over half.", "The line was fitted to shifts from −1.47 to +2.45 mm/s, so one outside that range may be further off."], "caution": "The crystal's structure or ground state is in some doubt; see the notes after the results.", "values": {"sites": {"Au": {"isomer_shift_mm_per_s": null, "quadrupole_splitting_mm_per_s": 5.49, "Vzz_1e21_V_per_m2": 51.7, "asymmetry": 0.04, "Vzz_axis": "along b (towards a neighbouring Y)"}}}, "structure": {"cell": {"a": 6.604, "b": 14.656, "c": 6.595}, "sites": [["Y", "4c", 0, 0.0666, 0.25], ["Y", "4c", 0, 0.427, 0.25], ["Y", "8d", 0.25, 0.25, 0], ["Au", "4c", 0, 0.879, 0.25], ["Ga", "4c", 0, 0.6236, 0.25], ["O", "4c", 0, 0.2546, 0.25]], "relaxed_in": "r²SCAN", "starting_structure": "a calculated one from the Alexandria database"}, "ground_state": {"method": "r²SCAN", "program": "dft", "energy_above_hull_meV_per_atom": 62, "magnetic_order": "none"}, "notes_on_the_results": {"notes": ["The parameters are for atoms at rest. Velocities are for the γ ray of 77.3 keV. The splitting has the sign of eQVzz, for the ground level's tabulated quadrupole moment Q of +547 mb (Stone, IAEA, INDC(NDS)-0833, 2021).", "At Au the isomer shift comes out as +6.48 mm/s.", "By Löwdin's projections in the DFT code, Au's d orbitals hold 9.52 electrons, and dxy + dx²−y² − (dxz + dyz)/2 − dz² is +0.05, with z along the axis of Vzz. These counts move charge from anions to cations, so they compare only between sites with like neighbours, and to about 0.03 electron. A positive imbalance makes Vzz more positive, but uneven p orbitals, which aren't counted, often outweigh it.", "The isomer shift is against a source in Pt, from the density at the nucleus by a straight line that is fitted to the measured shifts of 12 sites. It misses those by nearly a fifth of their range, so the shift isn't given as a value.", "The remaining notes are on the crystal's structure and ground state.", "The ground state's bands, in r²SCAN, touch or overlap only slightly, and that functional can close a real gap."]}, "run_times": {"this_property": ["r²SCAN single point with electric field gradients (14 atoms, 640 k-points): 84 s on 4 vCPUs (Intel Xeon).", "r²SCAN single point with electric field gradients on a coarser k-mesh as a check (14 atoms, 288 k-points): 39 s on 4 vCPUs (Intel Xeon).", "r²SCAN single point (14 atoms, 288 k-points): 18 s on 16 vCPUs (AMD EPYC).", "Together these used 13 vCPU-minutes."]}}